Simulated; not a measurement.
{"formula": "CuGaSe2", "space_group": "P3m1", "property": "Seebeck coefficient against doping and temperature", "of": {"carriers": "electrons"}, "method": {"name": "Boltzmann equation at a constant relaxation time, on HSE06's bands with spin–orbit coupling, as our own script fitted them to its levels and r²SCAN's", "program": "The DFT code and BoltzTraP2 26.3.1", "known_error": "In our tests on five undoped semimetals at 300 K, it had the wrong sign in two, and missed the measured coefficients by 8 to 79 μV/K, while it gave another, Fe₂VAl, a false gap of about 1 eV. In later tests with the DFT code on ScAs and WSi₂, whose bands overlap by over 1 eV, it had the right signs, and missed their small coefficients by up to 7 μV/K. Our only test on a doped crystal whose bands overlap by over 0.1 eV in r²SCAN was Cu₃SbSe₄, which is really a semiconductor, and there it missed measured coefficients by up to 370 μV/K."}, "notes": ["BoltzTraP2 interpolated the bands from 355 k-points that symmetry leaves distinct, and misses further points near the edges by about 4 meV.", "Each mass is that of one parabolic band with as many electrons and the same conductivity or Seebeck coefficient. Those are of the electrons alone, and count the undoped crystal's own among them.", "The values without an axis are for grains of all orientations side by side.", "While one sign of carrier conducts, the coefficient depends on how the relaxation time changes with energy, and not on its length. The second set of values has scattering in proportion to the density of states, which in doped crystals missed measurements by more, nearly always falling short, and sometimes had the wrong sign. Among undoped semimetals it had the measured sign in CoSi, NbP, NbAs, TaAs and ScAs, but on r²SCAN's bands not in Fe₂VAl.", "Doping only moves the Fermi level in the static crystal's bands, which is crude at 10²¹ per cm³. Phonon drag and polarons are left out, and whether the crystal can be so doped or so heated isn't calculated.", "The remaining notes are on the crystal's structure and ground state.", "r²SCAN puts Cu's and Ag's filled d levels too high, so such a compound's gap is typically 0.6 to 1.1 eV too narrow, and can close."], "caution": "Some of these results are doubtful; see the notes after them.", "structure": {"cell": {"a": 3.965, "c": 6.497}, "sites": [["Cu", "1a", 0, 0, 0], ["Ga", "1b", "1/3", "2/3", 0.4552], ["Se", "1a", 0, 0, 0.621], ["Se", "1b", "1/3", "2/3", 0.0953]], "relaxed_in": "r²SCAN", "starting_structure": "a calculated one from the Alexandria database"}, "values": {"net_doping_per_cm3": [1e+18, 1e+19, 1e+20, 1e+21], "seebeck_coefficient_microvolt_per_K": {"300 K": [-28, -57, -90, null], "600 K": [-28, -38, -88, null], "900 K": [-24, -29, -68, null]}, "seebeck_coefficient_with_scattering_by_density_of_states_microvolt_per_K": {"300 K": [-90, -108, -124, null], "600 K": [-148, -149, -128, null], "900 K": [-134, -133, -113, null]}, "seebeck_coefficient_by_axis_microvolt_per_K": {"a": {"300 K": [-25, -54, -86, null], "600 K": [-13, -23, -82, null], "900 K": [-6, -12, -59, null]}, "c": {"300 K": [-39, -67, -101, null], "600 K": [-78, -84, -105, null], "900 K": [-80, -82, -94, null]}}, "conductivity_over_relaxation_time_1e18_per_ohm_m_s": {"300 K": [2.7, 2.8, 7.4, null], "600 K": [6.8, 7.0, 10, null], "900 K": [11, 12, 14, null]}, "conductivity_over_relaxation_time_by_axis_1e18_per_ohm_m_s": {"a": {"300 K": [3.0, 3.2, 8.2, null], "600 K": [7.8, 7.9, 11, null], "900 K": [13, 13, 15, null]}, "c": {"300 K": [1.9, 2.0, 5.9, null], "600 K": [4.9, 5.1, 8.1, null], "900 K": [8.2, 8.4, 11, null]}}, "undoped_seebeck_coefficient_microvolt_per_K": {"300 K": -25, "600 K": -27, "900 K": -23}, "undoped_seebeck_coefficient_with_scattering_by_density_of_states_microvolt_per_K": {"300 K": -88, "600 K": -148, "900 K": -134}, "undoped_seebeck_coefficient_by_axis_microvolt_per_K": {"a": {"300 K": -21, "600 K": -12, "900 K": -6}, "c": {"300 K": -36, "600 K": -77, "900 K": -79}}, "undoped_conductivity_over_relaxation_time_1e18_per_ohm_m_s": {"300 K": 2.7, "600 K": 6.8, "900 K": 11}, "undoped_conductivity_over_relaxation_time_by_axis_1e18_per_ohm_m_s": {"a": {"300 K": 3.0, "600 K": 7.8, "900 K": 13}, "c": {"300 K": 1.9, "600 K": 4.9, "900 K": 8.2}}, "undoped_carriers_of_each_sign_per_cm3": {"300 K": 2.1e+19, "600 K": 5.8e+19, "900 K": 9.7e+19}, "fermi_level_above_the_conduction_band_bottom_eV": {"300 K": [-0.01, 0.0, 0.07, null], "600 K": [0.01, 0.02, 0.08, null], "900 K": [0.04, 0.05, 0.1, null]}, "conductivity_mass_in_electron_masses": {"300 K": [0.4, 0.4, 0.39, null], "600 K": [0.37, 0.37, 0.36, null], "900 K": [0.35, 0.35, 0.34, null]}, "seebeck_mass_in_electron_masses": {"300 K": [0.97, 0.95, 0.75, null], "600 K": [0.66, 0.65, 0.57, null], "900 K": [0.51, 0.51, 0.46, null]}, "highest_power_factor_over_relaxation_time_1e10_W_per_m_K2_s": {"300 K": 6.1, "600 K": 9.3, "900 K": 11}, "doping_at_that_power_factor_per_cm3": {"300 K": 8e+19, "600 K": 2e+20, "900 K": 2e+20}, "seebeck_coefficient_at_that_power_factor_microvolt_per_K": {"300 K": -99, "600 K": -83, "900 K": -73}, "with_a_coefficient_of_at_least_100_microvolt_per_K": {"highest_power_factor_over_relaxation_time_1e10_W_per_m_K2_s": {"300 K": 6.1}, "doping_at_that_power_factor_per_cm3": {"300 K": 8e+19}, "seebeck_coefficient_at_that_power_factor_microvolt_per_K": {"300 K": -101}}, "overlap_of_these_bands_eV": 0.02}, "ground_state": {"method": "r²SCAN", "program": "dft", "energy_above_hull_meV_per_atom": 92, "magnetic_order": "none"}, "notes_on_the_results": {"notes": ["The bands are r²SCAN's, corrected by a fit to HSE06's own levels at 92 k-points. Near the edges the fit misses a point that is left out of it by about 29 meV, on average.", "The bands have an overlap of 0.02 eV, against an overlap of 0.13 eV in r²SCAN with spin–orbit coupling. A narrow gap or an overlap can change much with the method, and these results with it.", "Within 0.3 eV of their bottom, the conduction bands have minima at a point near k = (0.04, 0.04, 0) (one valley, in one spin–orbit branch) and at a point near k = (0.06, 0, 0) (one valley, in one spin–orbit branch, 0.02 eV higher). Here k is in the reciprocal axes of the conventional cell. Near the valence band's top the fit misses one of HSE06's own levels by 54 meV. Near the conduction band's bottom the fit misses one of HSE06's own levels by 42 meV, so a valley there may be only the fit's, and the electrons' masses and coefficients may be well off. Valleys with a barrier of under 15 meV between them count as one. Where the coupling parts the spins, a valley that is named for a point may lie beside it.", "If the real crystal has a gap, even HSE06 may leave it too narrow or closed, since the structure was relaxed without one, which can move the bonds that set it.", "The undoped crystal's own electrons and holes change the coefficient by 10 μV/K or more up to 10¹⁹ per cm³ at 300 K, up to 10²⁰ at 600 K and up to 10²⁰ at 900 K, and the second set's often at heavier doping and lower temperature too. Those values hang on the overlap, and on giving electrons and holes the same relaxation time.", "The undoped values hang on the overlap, and the coefficient above all on the assumption that electrons and holes have the same relaxation time.", "A null Seebeck coefficient at one doping is where the Fermi level would lie over 0.5 eV beyond the overlap, which wasn't calculated.", "The highest power factor is sought among the dopings of 10¹⁷ to 10²¹ per cm³ that give the coefficient the carriers' own sign, and leave the Fermi level within 0.5 eV of the overlap. At 300, 600 and 900 K its coefficient is under 100 μV/K in size, so the carriers' own conduction of heat would leave a poor thermoelectric.", "The remaining notes are on the crystal's structure and ground state.", "The crystal lies 92 meV per atom above another structure of this formula, a measured one (COD 1563485) in space group I-42d."]}, "run_times": {"this_property": ["r²SCAN+SOC single point with band energies, 9 runs (4 atoms, 756 k-points): from 6 s (bands at 1 k-point) to 48 s (bands at 165 k-points) on 16 vCPUs, summing to 3.5 min.", "Gaussian-process model of a hybrid's correction to the bands, 5 runs: 2 to 3 s each on 4 vCPUs (Intel Xeon), summing to 12 s.", "HSE06+SOC single point with band energies, 4 runs (4 atoms, 75 k-points, light settings): from 68 s to 3.4 min (both of those: bands at 19 k-points) on 16 vCPUs, summing to 8.7 min.", "BoltzTraP2, band interpolation and Boltzmann transport (4 atoms, 8 bands, 355 irreducible k-points): 19 s on 4 vCPUs (Intel Xeon).", "BoltzTraP2, band interpolation and search for valleys (4 atoms, 8 bands, 355 irreducible k-points): 20 s on 4 vCPUs (Intel Xeon).", "Together these used 3.3 vCPU-hours."]}}